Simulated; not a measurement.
{"material": "amorphous Co₇₀B₂₅W₅", "nominal_atomic_percent": {"B": 25.0, "Co": 70.0, "W": 5.0}, "how_its_cells_were_made": "The learned potential PET-OMat-S 1.0 cooled 4 melts of about 100 atoms (starting temperature 2500 to 2600 K) at 70 to 73 K/ps, with its pressure corrected to DFT's, to 45% of their starting temperature, and then to 300 K in a few ps. VASP, in r²SCAN at one k-point, with collinear spin from a ferromagnetic start, then relaxed each glass's atoms and volume at 0 K. So fast a quench leaves more disorder than a real glass has, and the composition may really crystallise or unmix.", "cell": "Number 2 of 4. One cell's values scatter about the glass's.", "atoms_in_the_cell": {"B": 25, "Co": 71, "W": 5}, "structure": {"method": "A learned potential's quench, relaxed in r²SCAN by VASP.", "cubic_cell_side_angstrom": 9.942, "positions_angstrom": {"B": [[8.61, 5.23, 2.39], [6.55, 0.3, 8.92], [2.96, 9.86, 1.48], [4.01, 0.96, 4.64], [6.88, 5.79, 2.24], [8.73, 1.44, 3.82], [0.71, 1.43, 9.42], [9.79, 8.06, 1.53], [6.49, 6.22, 8.95], [4.18, 4.25, 2.0], [3.51, 6.66, 8.94], [3.7, 6.08, 7.13], [5.0, 7.95, 3.93], [4.44, 3.34, 8.09], [9.13, 8.44, 4.73], [5.16, 9.21, 8.84], [5.9, 3.71, 7.21], [0.83, 3.54, 7.97], [5.66, 2.88, 1.14], [8.49, 0.8, 6.7], [1.97, 6.05, 2.84], [7.76, 4.81, 9.35], [8.36, 4.57, 5.42], [5.36, 2.05, 4.2], [5.31, 4.98, 4.71]], "Co": [[4.53, 6.64, 5.44], [8.24, 3.39, 3.5], [2.84, 1.1, 9.8], [4.95, 1.5, 8.79], [2.77, 7.81, 7.33], [6.17, 9.71, 6.97], [6.7, 8.04, 5.12], [2.21, 1.02, 5.81], [1.44, 8.69, 5.58], [0.52, 7.19, 7.34], [4.84, 5.26, 8.47], [6.48, 5.72, 6.5], [5.17, 7.58, 7.58], [0.2, 9.54, 2.99], [2.64, 0.02, 3.5], [4.77, 1.85, 6.27], [2.94, 7.53, 4.06], [8.81, 6.63, 5.52], [5.7, 3.76, 3.12], [4.09, 4.27, 6.26], [4.99, 6.13, 2.97], [1.76, 1.67, 1.89], [1.88, 7.99, 1.91], [5.2, 7.27, 0.2], [0.0, 3.75, 1.66], [6.4, 7.97, 2.33], [2.04, 6.02, 5.76], [1.31, 9.55, 8.13], [8.5, 7.26, 3.01], [0.36, 6.17, 1.63], [1.53, 3.18, 9.9], [3.6, 0.04, 7.62], [7.08, 8.3, 9.0], [6.26, 3.5, 9.17], [0.06, 4.96, 6.7], [6.53, 3.45, 5.39], [7.13, 1.94, 7.55], [9.66, 0.35, 5.26], [7.96, 4.11, 7.42], [5.6, 5.09, 0.85], [2.21, 3.98, 2.19], [1.71, 3.49, 5.91], [7.81, 9.58, 3.5], [9.43, 7.94, 9.35], [6.77, 1.65, 2.6], [4.15, 9.08, 5.57], [4.19, 1.88, 2.21], [1.62, 7.17, 9.54], [3.85, 3.42, 0.12], [5.37, 9.89, 3.58], [2.7, 2.45, 7.83], [0.72, 2.21, 3.91], [7.16, 5.54, 4.15], [4.08, 8.22, 2.13], [3.17, 5.94, 1.01], [8.41, 8.62, 6.82], [3.12, 2.69, 4.2], [3.34, 8.7, 9.72], [9.06, 2.92, 9.25], [0.39, 1.7, 7.31], [3.26, 4.98, 4.01], [7.13, 1.62, 0.25], [8.97, 2.66, 5.68], [8.14, 9.17, 1.16], [7.06, 1.09, 5.15], [7.58, 3.88, 1.23], [7.84, 6.51, 0.65], [0.68, 7.26, 3.93], [0.86, 9.64, 0.59], [2.29, 5.03, 8.18], [8.22, 6.42, 7.99]], "W": [[0.3, 4.82, 4.03], [0.03, 5.23, 9.35], [8.79, 0.32, 8.85], [9.16, 1.54, 1.54], [5.42, 9.93, 0.99]]}}, "density": {"method": "The volume that VASP's r²SCAN gave after the learned potential's quench.", "known_error": "Against 31 measured amorphous metals it was 3% high on average, and its root-mean-square error in a change was 9%.", "g_per_cm3": 9.08}}